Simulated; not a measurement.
{"material": "YIn₃ on AlGaN₂(0001)", "family": "contacts to nitride semiconductors", "design": {"semiconductor": "AlGaN2", "face": "(0001)", "contact": "YIn3"}, "name": "YIn₃ on AlGaN₂(0001)", "semiconductor": "AlGaN2", "semiconductor_face": "(0001)", "contact": "YIn3", "contact_structure": "relaxed from COD 1539399", "contact_space_group": "Pm-3m", "spin": "none, so any magnetic order is left out", "terminating_element": null, "segregated_element": null, "method": "Periodic cells of alternating semiconductor and contact, each with two interfaces and its own orientation of the contact, which takes the strain. The learned potential PET-MAD chose each cell's endings and arrangement. Our DFT code then relaxed all but the semiconductor's middle in r²SCAN (PAW, 480 eV). A barrier joins r²SCAN's Fermi level to the bulk's HSE06 band edges through the electrostatic potential in that middle, with spin–orbit coupling in the valence edge. It is the named face's, and the interface energy is the mean of that face's and the opposite one's. The interface energy is against the bulk semiconductor and the strained contact, whose strain energy is the learned potential's, at the chemical potentials given, which are in the middle of any range that is left free, and against the pure element for any added atoms. That with no reservoir has each cell at the potentials that favour it least, of those that the two crystals allow with the difference between the two mixed elements held as given. A relaxation has settled once its forces are under 0.12 eV/Å and the next step promises under 0.03 eV, or once they are under 0.35 eV/Å and two steps have gained under 0.03 eV.", "check_against_measurements": {"summary": "This method failed its comparison with measurements on such contacts. Against published electron barriers of 13 contacts on GaN and AlN, it was 1.16 eV off (root mean square), though studies of n-type and p-type layers differ by more than that among themselves. Within one study, the difference between two contacts was 1.00 eV off, which is worse than the 0.42 eV of predicting none. AlGaN₂, BN, most compounds and interface energies are unchecked. That comparison came before the search was made to favour stoichiometric faces, and a rerun of most of its cases was still worse than predicting none. The calculated gaps of GaN and AlN are 3.15 and 5.61 eV, against a measured 3.43 (Liu et al., MRS Proceedings) and 6.02 (Physical Review B 82, 075208, 2010). So these values are this method's, and aren't known to be a real contact's.", "properties": {}}, "notes": ["across this face the ordered alloy is a stack of pure planes, and each face is tried with only three of its four endings, so which parent compound's layer the contact meets, and a surplus of up to a plane, needn't be a preference", "on this polar face the barrier is rough, as the potential's slope in the semiconductor's middle is followed in a straight line to the face", "every interface is clean and at 0 K; the search lets the outer 3 to 4 Å of each crystal mix, which for a reactive metal can take up most or all of the contact, as that may be only 11 Å thick", "the search is short and can miss the lowest arrangement, and the barriers have no image lowering or band bending", "the k-mesh is shifted to leave out the zone's centre, so states at a band's very edge aren't sampled; a negative barrier means that the Fermi level lies in the band, and its size is rough", "VASP supplied the band edges' small steps from the k-mesh to the true extrema, and the spin–orbit shift", "the two mixed elements' chemical potentials differ as the energies of formation of AlN and GaN do, or as nearly as the contact allows", "in choosing the cells, any more or less N than a stoichiometric face has was priced at whichever end of the semiconductor's range of chemical potentials favours it least", "AlGaN₂ is an ordered crystal, which stands for the alloy with equal parts", "the search could add or remove outer atoms, so the element that meets the contact needn't be the one that usually ends this face"], "electron_barrier_eV": 2.19, "hole_barrier_eV": 1.99, "hse06_band_gap_eV": 4.18, "interface_energy_J_per_m2": 0.49, "interface_energy_with_no_reservoir_J_per_m2": 1.06, "values_are": "means over the cells", "cells_without_a_result": 0, "barrier_standard_error_eV": 0.19, "barrier_standard_error_is": "from the 0.27 eV by which such a contact's cells usually scatter", "chemical_potentials_against_the_elements_eV": {"Al": -2.6, "Ga": -0.65, "N": -0.65, "Y": -1.08, "In": -0.36}, "cells": [{"contact_face": "(111)", "contact_strains_percent": [-3.6, -3.6], "area_angstrom2": 34.3, "formula": "Al16Ga19In16N36Y7", "electron_barrier_eV": 2.24, "hole_barrier_eV": 1.94, "interface_energy_J_per_m2": 0.48, "rough_electron_barrier_at_the_opposite_face_eV": 0.53, "k_mesh": [6, 6, 1], "largest_force_eV_per_angstrom": 0.021, "relaxation_settled": true, "thickest_mixed_layer_angstrom": 0.0, "contact_atoms": 23, "contact_atoms_over_3.6_angstrom_from_the_semiconductors": 16, "structure_from_the_learned_potential": {"lattice_angstrom": [[6.291, 0.0, 0.0], [-3.145, 5.448, 0.0], [-1.613, 0.876, 39.378]], "species": ["In", "In", "In", "Y", "Y", "Y", "In", "N", "N", "N", "N", "Ga", "Ga", "Ga", "Ga", "N", "N", "N", "N", "Al", "Al", "Al", "Al", "N", "N", "N", "N", "Ga", "Ga", "Ga", "Ga", "N", "N", "N", "N", "Al", "Al", "Al", "Al", "N", "N", "N", "N", "Ga", "Ga", "Ga", "Ga", "N", "N", "N", "N", "Al", "Al", "Al", "Al", "N", "N", "N", "N", "Ga", "Ga", "Ga", "Ga", "N", "N", "N", "N", "Al", "Al", "Al", "Al", "N", "N", "N", "N", "Ga", "Ga", "Ga", "Y", "In", "In", "In", "In", "In", "In", "Y", "In", "Y", "In", "In", "In", "Y", "In", "In"], "cartesian_positions_angstrom": [[1.952, -0.681, -15.642], [3.396, 2.025, -14.901], [1.859, 4.662, -14.918], [0.18, 1.922, -15.41], [-1.601, 4.521, -12.587], [4.752, 0.927, -12.193], [1.372, 2.614, -12.689], [3.154, 5.44, -10.655], [4.715, 2.735, -10.655], [3.137, -0.005, -10.678], [1.575, 2.725, -10.47], [0.02, 1.828, -9.845], [1.571, 4.518, -9.862], [3.125, 1.826, -9.862], [-1.569, 4.542, -9.793], [-0.006, 1.812, -7.911], [1.572, 4.547, -7.921], [3.151, 1.811, -7.92], [-1.571, 4.541, -7.894], [1.574, 2.725, -7.317], [4.716, 2.714, -7.301], [6.282, 0.003, -7.3], [3.155, 0.005, -7.3], [-0.002, 0.001, -5.434], [-1.574, 2.725, -5.435], [3.145, 0.002, -5.434], [1.572, 2.725, -5.444], [1.572, 4.539, -4.747], [3.143, 1.818, -4.747], [-1.574, 4.541, -4.747], [0.0, 1.818, -4.748], [1.573, 4.54, -2.798], [3.145, 1.816, -2.798], [-1.573, 4.54, -2.798], [0.0, 1.816, -2.798], [0.0, 0.0, -2.226], [-1.573, 2.724, -2.226], [3.145, 0.0, -2.226], [1.573, 2.724, -2.226], [0.0, 0.0, -0.334], [-1.573, 2.724, -0.334], [3.145, 0.0, -0.334], [1.573, 2.724, -0.334], [1.573, 4.54, 0.334], [3.145, 1.816, 0.334], [-1.573, 4.54, 0.334], [0.0, 1.816, 0.334], [1.573, 4.54, 2.3], [3.145, 1.816, 2.3], [-1.573, 4.54, 2.3], [0.0, 1.816, 2.3], [0.0, 0.0, 2.872], [-1.573, 2.724, 2.872], [3.145, 0.0, 2.872], [1.573, 2.724, 2.872], [-0.001, 0.001, 4.768], [-1.574, 2.725, 4.773], [3.144, 0.001, 4.769], [1.572, 2.725, 4.769], [1.572, 4.541, 5.425], [3.142, 1.815, 5.425], [-1.574, 4.544, 5.425], [0.002, 1.816, 5.425], [1.573, 4.54, 7.388], [-1.573, 4.544, 7.399], [0.002, 1.815, 7.399], [3.143, 1.814, 7.4], [-1.573, 2.725, 7.928], [0.012, 5.441, 7.968], [1.572, 2.738, 7.968], [3.134, 5.442, 7.969], [-1.574, 2.727, 9.839], [3.141, 5.449, 9.866], [0.002, 5.446, 9.866], [1.571, 2.727, 9.865], [0.005, 1.816, 10.462], [3.138, 1.813, 10.459], [-1.574, 4.55, 10.464], [1.572, 4.541, 11.151], [-0.024, 1.819, 13.256], [3.197, 1.839, 13.236], [-1.575, 4.496, 13.256], [0.018, 5.433, 15.706], [3.098, 5.413, 15.796], [1.576, 2.735, 15.716], [-1.574, 2.715, 16.06], [3.187, 3.639, 18.71], [1.616, 0.919, 18.538], [4.754, 0.929, 18.711], [0.116, 3.689, 18.554], [-0.012, 1.855, 21.222], [1.581, 4.537, 21.448], [-1.54, 4.502, 21.226], [3.075, 1.769, 21.459]]}, "structure_relaxed_in_r2scan": {"lattice_angstrom": [[6.291, 0.0, 0.0], [-3.145, 5.448, 0.0], [-1.581, 0.935, 39.447]], "species": ["In", "In", "In", "Y", "Y", "Y", "In", "N", "N", "N", "N", "Ga", "Ga", "Ga", "Ga", "N", "N", "N", "N", "Al", "Al", "Al", "Al", "N", "N", "N", "N", "Ga", "Ga", "Ga", "Ga", "N", "N", "N", "N", "Al", "Al", "Al", "Al", "N", "N", "N", "N", "Ga", "Ga", "Ga", "Ga", "N", "N", "N", "N", "Al", "Al", "Al", "Al", "N", "N", "N", "N", "Ga", "Ga", "Ga", "Ga", "N", "N", "N", "N", "Al", "Al", "Al", "Al", "N", "N", "N", "N", "Ga", "Ga", "Ga", "Y", "In", "In", "In", "In", "In", "In", "Y", "In", "Y", "In", "In", "In", "Y", "In", "In"], "cartesian_positions_angstrom": [[1.884, -0.744, -15.661], [3.383, 1.996, -14.904], [1.84, 4.649, -14.906], [0.164, 1.89, -15.448], [-1.575, 4.536, -12.617], [4.763, 0.925, -12.233], [1.391, 2.627, -12.703], [3.152, 5.446, -10.612], [4.72, 2.732, -10.613], [3.143, -0.0, -10.636], [1.574, 2.726, -10.455], [0.02, 1.829, -9.849], [1.573, 4.52, -9.868], [3.129, 1.828, -9.87], [-1.569, 4.543, -9.807], [-0.005, 1.814, -7.891], [1.572, 4.548, -7.9], [3.152, 1.813, -7.9], [-1.571, 4.542, -7.884], [1.575, 2.726, -7.325], [4.717, 2.716, -7.309], [6.283, 0.004, -7.309], [3.154, 0.006, -7.309], [0.0, 0.0, -5.425], [-1.573, 2.725, -5.425], [3.146, 0.001, -5.424], [1.574, 2.725, -5.434], [1.573, 4.539, -4.753], [3.144, 1.818, -4.753], [-1.572, 4.541, -4.752], [0.002, 1.818, -4.754], [1.573, 4.54, -2.798], [3.145, 1.816, -2.798], [-1.573, 4.54, -2.798], [0.0, 1.816, -2.798], [0.0, 0.0, -2.226], [-1.573, 2.724, -2.226], [3.145, 0.0, -2.226], [1.573, 2.724, -2.226], [0.0, 0.0, -0.334], [-1.573, 2.724, -0.334], [3.145, 0.0, -0.334], [1.573, 2.724, -0.334], [1.573, 4.54, 0.334], [3.145, 1.816, 0.334], [-1.573, 4.54, 0.334], [0.0, 1.816, 0.334], [1.573, 4.54, 2.3], [3.145, 1.816, 2.3], [-1.573, 4.54, 2.3], [0.0, 1.816, 2.3], [0.0, 0.0, 2.872], [-1.573, 2.724, 2.872], [3.145, 0.0, 2.872], [1.573, 2.724, 2.872], [0.002, 0.001, 4.757], [-1.571, 2.725, 4.761], [3.147, 0.001, 4.757], [1.574, 2.724, 4.757], [1.575, 4.541, 5.432], [3.145, 1.815, 5.432], [-1.571, 4.544, 5.432], [0.004, 1.815, 5.432], [1.576, 4.541, 7.382], [-1.57, 4.544, 7.387], [0.006, 1.815, 7.388], [3.147, 1.816, 7.387], [-1.569, 2.726, 7.941], [0.01, 5.446, 7.98], [1.577, 2.732, 7.979], [3.143, 5.445, 7.982], [-1.566, 2.727, 9.826], [3.159, 5.452, 9.865], [-0.004, 5.455, 9.861], [1.579, 2.716, 9.861], [0.008, 1.817, 10.501], [3.152, 1.817, 10.508], [-1.565, 4.543, 10.514], [1.575, 4.54, 11.127], [-0.047, 1.836, 13.257], [3.179, 1.837, 13.245], [-1.579, 4.501, 13.259], [0.032, 5.421, 15.762], [3.1, 5.41, 15.802], [1.573, 2.729, 15.774], [-1.572, 2.713, 16.027], [3.164, 3.612, 18.694], [1.566, 0.896, 18.606], [4.716, 0.914, 18.687], [0.046, 3.654, 18.597], [-0.058, 1.822, 21.271], [1.521, 4.506, 21.429], [-1.599, 4.485, 21.272], [3.056, 1.757, 21.514]]}}, {"contact_face": "(111)", "contact_strains_percent": [-3.6, -3.6], "area_angstrom2": 34.3, "formula": "Al16Ga19In16N36Y7", "electron_barrier_eV": 2.14, "hole_barrier_eV": 2.05, "interface_energy_J_per_m2": 0.5, "rough_electron_barrier_at_the_opposite_face_eV": 0.94, "k_mesh": [6, 6, 1], "largest_force_eV_per_angstrom": 0.053, "relaxation_settled": true, "thickest_mixed_layer_angstrom": 0.0, "contact_atoms": 23, "contact_atoms_over_3.6_angstrom_from_the_semiconductors": 16, "structure_from_the_learned_potential": {"lattice_angstrom": [[6.291, 0.0, 0.0], [-3.145, 5.448, 0.0], [-0.354, -2.083, 39.292]], "species": ["In", "In", "In", "Y", "Y", "In", "Y", "N", "N", "N", "N", "Ga", "Ga", "Ga", "Ga", "N", "N", "N", "N", "Al", "Al", "Al", "Al", "N", "N", "N", "N", "Ga", "Ga", "Ga", "Ga", "N", "N", "N", "N", "Al", "Al", "Al", "Al", "N", "N", "N", "N", "Ga", "Ga", "Ga", "Ga", "N", "N", "N", "N", "Al", "Al", "Al", "Al", "N", "N", "N", "N", "Ga", "Ga", "Ga", "Ga", "N", "N", "N", "N", "Al", "Al", "Al", "Al", "N", "N", "N", "N", "Ga", "Ga", "Ga", "Y", "In", "In", "In", "In", "In", "In", "Y", "In", "In", "Y", "In", "In", "In", "Y", "In"], "cartesian_positions_angstrom": [[0.264, 0.21, -15.244], [1.951, 2.909, -15.208], [3.466, 0.306, -15.195], [-1.156, 3.023, -15.352], [1.656, 4.603, -12.566], [4.698, 2.709, -12.535], [1.633, 0.949, -12.338], [0.005, 0.002, -10.684], [3.148, 0.0, -10.674], [1.574, 2.724, -10.672], [4.71, 2.717, -10.382], [-1.575, 4.541, -9.863], [0.001, 1.811, -9.861], [3.14, 1.811, -9.841], [1.565, 4.533, -9.801], [-1.572, 4.553, -7.916], [0.012, 1.808, -7.915], [1.574, 4.54, -7.9], [3.133, 1.808, -7.904], [-1.572, 2.724, -7.332], [0.011, 0.005, -7.301], [3.135, 0.003, -7.298], [1.571, 2.712, -7.297], [-0.002, 0.0, -5.434], [-1.574, 2.725, -5.452], [3.145, -0.001, -5.431], [1.571, 2.726, -5.431], [1.572, 4.541, -4.746], [3.147, 1.818, -4.751], [-1.574, 4.538, -4.75], [-0.004, 1.818, -4.75], [1.573, 4.54, -2.798], [3.145, 1.816, -2.798], [-1.573, 4.54, -2.798], [0.0, 1.816, -2.798], [0.0, 0.0, -2.226], [-1.573, 2.724, -2.226], [3.145, 0.0, -2.226], [1.573, 2.724, -2.226], [0.0, 0.0, -0.334], [-1.573, 2.724, -0.334], [3.145, 0.0, -0.334], [1.573, 2.724, -0.334], [1.573, 4.54, 0.334], [3.145, 1.816, 0.334], [-1.573, 4.54, 0.334], [0.0, 1.816, 0.334], [1.573, 4.54, 2.3], [3.145, 1.816, 2.3], [-1.573, 4.54, 2.3], [0.0, 1.816, 2.3], [0.0, 0.0, 2.872], [-1.573, 2.724, 2.872], [3.145, 0.0, 2.872], [1.573, 2.724, 2.872], [-0.002, 0.001, 4.768], [-1.574, 2.724, 4.768], [3.145, 0.001, 4.768], [1.571, 2.725, 4.773], [1.572, 4.544, 5.424], [3.147, 1.816, 5.424], [-1.574, 4.541, 5.424], [-0.003, 1.816, 5.424], [-1.572, 4.54, 7.389], [3.148, 1.815, 7.399], [-0.003, 1.814, 7.4], [1.573, 4.544, 7.4], [1.572, 2.725, 7.926], [-0.012, 5.442, 7.968], [-1.573, 2.738, 7.968], [-3.133, 5.442, 7.969], [1.57, 2.726, 9.835], [-1.574, 2.726, 9.866], [-0.005, 5.449, 9.866], [-3.144, 5.447, 9.868], [3.147, 1.817, 10.458], [1.571, 4.547, 10.458], [-0.004, 1.815, 10.461], [-1.574, 4.54, 11.15], [1.577, 4.563, 13.246], [3.182, 1.795, 13.248], [-0.022, 1.793, 13.246], [3.18, 3.644, 15.742], [-0.02, 3.641, 15.74], [1.579, 0.875, 15.736], [4.726, 0.901, 16.033], [-1.568, 2.725, 18.638], [-0.02, 5.428, 18.614], [1.581, 2.717, 18.561], [-3.133, 5.437, 18.641], [1.573, 4.53, 21.307], [0.038, 1.826, 21.317], [-1.572, 4.524, 21.341], [3.141, 1.805, 21.311]]}, "structure_relaxed_in_r2scan": {"lattice_angstrom": [[6.291, 0.0, 0.0], [-3.145, 5.448, 0.0], [-0.137, -1.976, 39.317]], "species": ["In", "In", "In", "Y", "Y", "In", "Y", "N", "N", "N", "N", "Ga", "Ga", "Ga", "Ga", "N", "N", "N", "N", "Al", "Al", "Al", "Al", "N", "N", "N", "N", "Ga", "Ga", "Ga", "Ga", "N", "N", "N", "N", "Al", "Al", "Al", "Al", "N", "N", "N", "N", "Ga", "Ga", "Ga", "Ga", "N", "N", "N", "N", "Al", "Al", "Al", "Al", "N", "N", "N", "N", "Ga", "Ga", "Ga", "Ga", "N", "N", "N", "N", "Al", "Al", "Al", "Al", "N", "N", "N", "N", "Ga", "Ga", "Ga", "Y", "In", "In", "In", "In", "In", "In", "Y", "In", "In", "Y", "In", "In", "In", "Y", "In"], "cartesian_positions_angstrom": [[0.108, 0.118, -15.251], [1.722, 2.85, -15.26], [3.303, 0.133, -15.24], [-1.41, 2.874, -15.327], [1.667, 4.62, -12.597], [4.716, 2.719, -12.51], [1.66, 0.951, -12.429], [0.001, 0.001, -10.647], [3.153, 0.008, -10.639], [1.583, 2.726, -10.644], [4.725, 2.726, -10.357], [-1.569, 4.555, -9.869], [0.016, 1.81, -9.869], [3.146, 1.816, -9.852], [1.57, 4.535, -9.812], [-1.568, 4.558, -7.896], [0.018, 1.811, -7.896], [1.577, 4.542, -7.89], [3.139, 1.812, -7.89], [-1.566, 2.728, -7.341], [0.014, 0.008, -7.307], [3.14, 0.007, -7.304], [1.577, 2.716, -7.304], [0.002, 0.001, -5.422], [-1.568, 2.726, -5.44], [3.15, 0.001, -5.42], [1.576, 2.727, -5.42], [1.576, 4.542, -4.751], [3.152, 1.82, -4.757], [-1.57, 4.538, -4.756], [0.0, 1.819, -4.756], [1.573, 4.54, -2.798], [3.145, 1.816, -2.798], [-1.573, 4.54, -2.798], [0.0, 1.816, -2.798], [0.0, 0.0, -2.226], [-1.573, 2.724, -2.226], [3.145, 0.0, -2.226], [1.573, 2.724, -2.226], [0.0, 0.0, -0.334], [-1.573, 2.724, -0.334], [3.145, 0.0, -0.334], [1.573, 2.724, -0.334], [1.573, 4.54, 0.334], [3.145, 1.816, 0.334], [-1.573, 4.54, 0.334], [0.0, 1.816, 0.334], [1.573, 4.54, 2.3], [3.145, 1.816, 2.3], [-1.573, 4.54, 2.3], [0.0, 1.816, 2.3], [0.0, 0.0, 2.872], [-1.573, 2.724, 2.872], [3.145, 0.0, 2.872], [1.573, 2.724, 2.872], [-0.001, -0.0, 4.76], [-1.574, 2.723, 4.76], [3.145, -0.0, 4.76], [1.572, 2.723, 4.763], [1.572, 4.541, 5.43], [3.146, 1.814, 5.431], [-1.574, 4.54, 5.429], [-0.002, 1.814, 5.43], [-1.574, 4.539, 7.38], [3.145, 1.814, 7.39], [-0.003, 1.814, 7.389], [1.572, 4.541, 7.389], [1.57, 2.723, 7.944], [-0.008, 5.442, 7.977], [-1.574, 2.731, 7.977], [-3.14, 5.443, 7.978], [1.57, 2.723, 9.836], [-1.573, 2.716, 9.86], [0.005, 5.449, 9.859], [-3.152, 5.449, 9.86], [3.146, 1.813, 10.498], [1.572, 4.542, 10.509], [-0.004, 1.811, 10.509], [-1.573, 4.538, 11.13], [1.573, 4.559, 13.255], [3.182, 1.789, 13.251], [-0.022, 1.799, 13.252], [3.168, 3.647, 15.776], [-0.053, 3.657, 15.754], [1.566, 0.884, 15.766], [4.712, 0.907, 16.044], [-1.567, 2.71, 18.663], [-0.004, 5.429, 18.646], [1.573, 2.715, 18.591], [-3.145, 5.44, 18.653], [1.58, 4.521, 21.353], [0.026, 1.816, 21.363], [-1.57, 4.526, 21.307], [3.148, 1.806, 21.363]]}}], "notes_on_the_results": {"notes": ["the search could add or remove atoms at the chemical potentials given, as if from a reservoir, and the interface energy includes what that gained; had the two crystals been their only source, with pure elements left over or the alloy's proportions shifted, the same cells would give 1.06 J/m², or less if those elements reacted in turn"]}, "run_times": ["structure search with the learned potential PET-MAD, 2 runs (94 atoms): 320 to 543 s each on 16 vCPUs (AMD EPYC, Intel Xeon).", "r²SCAN relaxation in our DFT code, 2 runs (94 atoms): 164 to 260 s each on 16 vCPUs (AMD EPYC).", "r²SCAN single point in our DFT code (94 atoms): 243 s on 16 vCPUs (AMD EPYC).", "r²SCAN single point in our DFT code (94 atoms): 85 s on 16 vCPUs (AMD EPYC)."]}